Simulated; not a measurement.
{"formula": "Rh2InTe", "space_group": "P2_1/c", "property": "plasma frequency and Fermi velocity", "method": {"name": "r²SCAN", "program": "The DFT code and BoltzTraP2 26.3.1", "known_error": "In our tests on 28 metals, its plasma frequencies missed the measured ones by 13% in the median and were mostly too high, most of all in the magnets Fe and FeSn, at 1.7 and 2.6 times the measured."}, "notes": ["BoltzTraP2 interpolated the bands from 1395 irreducible k-points. The sums over the Fermi surface are at 300 K, without spin–orbit coupling. The plasma frequency is Drude's, unscreened. All electrons are taken to have one mean free path λ, which isn't calculated. Correlations that make electrons heavier are left out."], "structure": {"cell": {"a": 7.933, "b": 6.531, "c": 5.833, "beta": 90.16}, "sites": [["Rh", "4e", 0.1063, 0.2084, 0.0086], ["Rh", "4e", 0.3595, 0.704, 0.4934], ["In", "4e", 0.382, 0.1029, 0.2939], ["Te", "4e", 0.1367, 0.5762, 0.1995]], "relaxed_in": "r²SCAN", "starting_structure": "a calculated one from the Alexandria database"}, "values": {"plasma_frequency_eV": 2.54, "rms_fermi_velocity_1e5_m_per_s": 4.1, "resistivity_times_mean_free_path_1e-16_ohm_m2": 33.4, "lowest_plasma_frequency_eV": 1.93, "highest_plasma_frequency_eV": 3.29, "resistivity_times_mean_free_path_along_best_axis_1e-16_ohm_m2": 21.3, "resistivity_times_mean_free_path_along_worst_axis_1e-16_ohm_m2": 57.9}, "ground_state": {"method": "r²SCAN", "program": "dft", "energy_above_hull_meV_per_atom": 43, "magnetic_order": "none"}, "notes_on_the_results": {"notes": ["The plasma frequency is 3.29 eV at 8° from the normal to the bc plane, 2.18 along b and 1.93 at 8° from c, with a root mean square of 2.54. On their own k-mesh, these sums have 0.28 states per eV and atom at the Fermi level.", "The resistivity times λ is 21.3 × 10⁻¹⁶ Ω m² at 7° from the normal to the bc plane, 39.1 along b and 57.9 at 7° from c, with a harmonic mean of 33.4."]}, "run_times": {"this_property": ["r²SCAN single point with band energies, 8 runs (16 atoms, 144 k-points): from 17 s (bands at 74 k-points) to 58 s (bands at 698 k-points) on 16 vCPUs, summing to 5.1 min.", "BoltzTraP2, band interpolation and Boltzmann transport, 4 runs (16 atoms, 8 bands): from 4 s (74 irreducible k-points) to 11 s (1,395 irreducible k-points) on 4 vCPUs (AMD EPYC), summing to 23 s.", "Together these used 84 vCPU-minutes."]}}